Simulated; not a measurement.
{"formula": "Mg4IrPdSi2", "space_group": "P-6m2", "property": "surface energy and work function", "of": {"face": "(1 0 -1 1)", "terminations": ["MgSi, with Pd at 0.56 Å beneath it as cut", "Mg, with Mg at 0.55 Å, MgSi at 1.10 Å and Ir at 1.67 Å beneath it as cut"]}, "method": {"name": "r²SCAN on a slab", "program": "dft", "known_error": "In our r²SCAN tests, work functions were 0.2 eV too low on average and up to 0.7 (37 faces of 16 crystals), and five elements' mean surface energies within 21% of measurement; compounds' are untested."}, "notes": ["The surface stress is rough: in our test on one face of a metal, it went from 0.8 to 1.9 N/m with the mesh and the thickness.", "The cut breaks 17.6 Mg–Si (2.81 to 2.84 Å), 10.0 Mg–Pd (2.84 to 2.94 Å), 7.5 Mg–Mg (2.86 to 2.90 Å), 5.0 Mg–Ir (2.81 Å), 2.5 Ir–Si (2.44 Å) and 2.5 Pd–Si (2.44 Å) bonds per nm², for the two new faces together.", "The slab's two sides differ, so its energy and stress are their means, and any pair of numbers is in the order of the terminations.", "The slab is bare and stoichiometric. A learned potential (PET-OMat) chose its cut and starting positions, from which r²SCAN relaxed it, with its middle held. A reconstruction may have been missed, and no other thickness was tried.", "The values leave out spin–orbit coupling."], "caution": "Some of these results are doubtful; see the notes after them.", "structure": {"cell": {"a": 4.23, "c": 8.682}, "sites": [["Mg", "2g", 0, 0, 0.3328], ["Mg", "2h", "1/3", "2/3", 0.161], ["Ir", "1a", 0, 0, 0], ["Pd", "1d", "1/3", "2/3", 0.5], ["Si", "1e", "2/3", "1/3", 0], ["Si", "1f", "2/3", "1/3", 0.5]], "relaxed_in": "r²SCAN", "starting_structure": "a calculated one from the Open Quantum Materials Database", "slab": {"atoms": 32, "thickness_A": 13.5, "surface_cell": {"a": 4.23, "b": 9.66, "gamma": 77.3}}}, "values": {"mean_surface_energy_J_per_m2": 1.31, "work_function_eV": [3.8, 3.4], "mean_tensile_surface_stress_averaged_over_directions_N_per_m": 1.5, "outer_atoms_move_out_from_slab_middle_A": [{"Si": -0.18, "Mg": -0.07}, {"Mg": -0.12}]}, "ground_state": {"method": "r²SCAN", "program": "dft", "energy_above_hull_meV_per_atom": 5, "magnetic_order": "none"}, "notes_on_the_results": {"notes": ["Relaxing moves Mg atoms by up to 1.5 Å, so the values are of a face that has rearranged, and may no longer end as it was cut.", "The final run, on a finer mesh than the relaxation's, leaves forces of up to 0.09 eV/Å, so the moves are rough.", "Another cut of this face gives 1.26 J/m², as the mean of its two sides."]}, "run_times": {"this_property": ["The learned potential PET-OMat, first guess at the structure, which DFT may not use (8 atoms): 6 s on 4 vCPUs (Intel Xeon).", "The learned potential PET-OMat, screening and relaxations of candidate slabs, 3 runs (at most 112 atoms): from 83 s (1 face) to 6.3 min (13 faces) on 16 vCPUs (AMD EPYC), summing to 9.2 min.", "r²SCAN relaxation in a fixed cell, 5 runs (cell with vacuum): from 19 s (16 atoms, 81 k-points, 5 steps) to 3.1 min (64 atoms, 20 k-points, 5 steps) on 16 vCPUs (Intel Xeon), summing to 6.3 min.", "r²SCAN single point, 4 runs: from 20 s (8 atoms, 1,352 k-points) to 1.9 min (8 atoms, 1,560 k-points) on 4 vCPUs (Intel Xeon), summing to 4.0 min.", "r²SCAN single point, 5 runs: from 19 s (24 atoms, 91 k-points, cell with vacuum) to 3.8 min (64 atoms, 42 k-points, cell with vacuum) on 16 vCPUs, summing to 8.4 min.", "Together these used 6.7 vCPU-hours.", "These runs were for 5 cuts of its faces together."]}}